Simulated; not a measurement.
{"formula": "Sr3(PO4)2", "space_group": "P2_1/c", "property": "effective masses", "method": {"name": "r²SCAN without spin–orbit coupling or phonons, as the bare bands' conductivity masses, averaged over each edge's carriers at 300 K", "program": "The DFT code and BoltzTraP2 26.3.1", "known_error": "We have no test on bands as narrow as its holes', whose masses depend strongly on the functional, and whose real carriers often hop as small polarons, while in our tests the electrons' masses of 12 semiconductors were 8% off HSE06's."}, "notes": ["A carrier's mass is the harmonic mean over directions.", "The distance to the next band is the least at one k-point, among the states within 0.1 eV of the edge.", "The remaining notes are on the crystal's structure and ground state.", "The gap in r²SCAN is typically 20 to 30% too narrow, by our tests."], "structure": {"cell": {"a": 5.44, "b": 9.533, "c": 10.028, "beta": 118.65}, "sites": [["Sr", "2a", 0, 0, 0], ["Sr", "4e", 0.0571, 0.1332, 0.6569], ["P", "4e", 0.3267, 0.6725, 0.2504], ["O", "4e", 0.1818, 0.6006, 0.3334], ["O", "4e", 0.2063, 0.678, 0.7025], ["O", "4e", 0.2596, 0.5838, 0.1084], ["O", "4e", 0.3559, 0.1818, 0.1443]], "relaxed_in": "r²SCAN", "starting_structure": "a guess, made by putting other elements into another crystal's structure, and relaxing or resizing it with learned potentials"}, "values": {"electron_mass_mₑ": 0.56, "electron_masses_by_direction_mₑ": {"at 13° from the normal to the ab plane": 0.53, "at 13° from a": 0.57, "along b": 0.59}, "electron_density_of_states_mass_mₑ": 0.56, "effective_density_of_conduction_states_at_300_K_per_cm3": 1e+19, "conduction_bottom_at": "Γ", "distance_to_the_next_conduction_band_eV": 1.21, "hole_mass_mₑ": 13, "hole_masses_by_direction_mₑ": {"at 6° from a": 6.5, "at 6° from the normal to the ab plane": 21, "along b": 31}, "hole_density_of_states_mass_mₑ": 17, "effective_density_of_valence_states_at_300_K_per_cm3": 1.8e+21, "valence_top_at": "Γ", "distance_to_the_next_valence_band_eV": 0.0}, "ground_state": {"method": "r²SCAN", "program": "dft", "energy_above_hull_meV_per_atom": 99, "magnetic_order": "none"}, "notes_on_the_results": {"notes": ["Two bands meet at the valence top, to within 5 meV.", "The remaining notes are on the crystal's structure and ground state.", "The crystal lies 99 meV per atom above another structure of this formula, a measured one (COD 1529463) in space group R-3m."]}, "run_times": {"this_property": ["r²SCAN single point with band energies, 5 runs (26 atoms, 24 k-points): from 14 s (bands at 44 k-points) to 33 s (bands at 320 k-points) on 16 vCPUs (AMD EPYC), summing to 1.9 min.", "BoltzTraP2, band interpolation and Boltzmann transport (26 atoms, 11 bands, 443 irreducible k-points): 8 s on 4 vCPUs (Intel Xeon).", "Together these used 31 vCPU-minutes."]}}